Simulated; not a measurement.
{"formula": "Tb3Ni7B2", "space_group": "P6_3/mmc", "property": "electric field gradients and quadrupole couplings", "method": {"name": "r²SCAN", "program": "our DFT code", "known_error": "In our tests on 74 crystals, 83 quadrupole couplings of various elements lay typically 10% from the measured ones, and within 25% four times in five, though small ones can be far off."}, "notes": ["The gradients are for atoms at rest. Vzz is the tensor's principal value of largest size. A coupling is the size of eQVzz/h, for the isotope's tabulated quadrupole moment Q (Stone, IAEA, INDC(NDS)-0833, 2021). A site's number counts its element's sites in the structure's order.", "In our tests on five metals of lanthanides with 4f in the core, each relaxed in both codes, our DFT code's and VASP's gradients at atoms other than the lanthanide and Pt differed by up to a quarter, and small ones and their asymmetries by more.", "Any hyperfine field from the 4f moments of Tb is left out.", "The remaining notes are on the crystal's structure and ground state.", "Tb is calculated as trivalent, with its 4f electrons held in the core, so their moment and levels are left out. Its PAW file is pslibrary's, regenerated with an added f projector that was set by agreement with VASP."], "caution": "Some of these results are doubtful; see the notes after them.", "values": {"sites": {"Tb1": {"Vzz_1e21_V_per_m2": null}, "Tb2": {"Vzz_1e21_V_per_m2": null}, "Ni1": {"Vzz_1e21_V_per_m2": -2.63, "asymmetry": 0.0, "isotope": "61Ni", "quadrupole_coupling_size_MHz": 10.3, "highest_NQR_line_MHz": 5.14}, "Ni2": {"Vzz_1e21_V_per_m2": -1.05, "asymmetry": 0.5, "isotope": "61Ni", "quadrupole_coupling_size_MHz": 4.11, "highest_NQR_line_MHz": 2.14}, "B1": {"Vzz_1e21_V_per_m2": -0.27, "asymmetry": 0.0, "Vzz_axis": "along c", "isotope": "11B", "quadrupole_coupling_size_MHz": 0.26, "highest_NQR_line_MHz": 0.13}, "B2": {"Vzz_1e21_V_per_m2": -0.38, "asymmetry": 0.0, "Vzz_axis": "along c", "isotope": "11B", "quadrupole_coupling_size_MHz": 0.368, "highest_NQR_line_MHz": 0.184}}}, "structure": {"cell": {"a": 5.055, "c": 14.172}, "sites": [["Tb", "2c", "1/3", "2/3", 0.25], ["Tb", "4f", "1/3", "2/3", 0.0316], ["Ni", "2a", 0, 0, 0], ["Ni", "12k", 0.1653, 0.3306, 0.6496], ["B", "2b", 0, 0, 0.25], ["B", "2d", "1/3", "2/3", 0.75]], "relaxed_in": "r²SCAN", "starting_structure": "a calculated one from the Materials Project"}, "ground_state": {"method": "r²SCAN", "program": "our DFT code", "energy_above_hull_meV_per_atom": 0, "magnetic_order_without_4f_moments": "none"}, "notes_on_the_results": {"notes": ["In 10²¹ V/m², Vzz comes out as +27.7 (asymmetry 0.00) at Tb1 and −3.72 (asymmetry 0.00) at Tb2. That isn't given as a value, since the 4f electrons are frozen as a round shell, which leaves out their own gradient.", "By Löwdin's projections, B1's p orbital along the axis of Vzz holds 0.97 electrons, and the two across it 0.92 each on average; B2's p orbital along the axis of Vzz holds 1.01 electrons, and the two across it 0.92 each on average. These counts move charge from anions to cations, so they compare only between sites with like neighbours, and to about 0.03 electron. In our tests an imbalance of under 0.2 electron followed the gradient poorly.", "The gradient at Ni1 and Ni2 is less sure than the known error says. In our repeats of gradients over 0.3 × 10²¹ V/m² that passed our other checks, our DFT code's and VASP's sizes differed by over a quarter at 17 of 48 sites of Ni and 12 of 44 of Ir, against 4% of all others.", "At Ni1 and Ni2, a coarser mesh of k-points may change the gradient by up to a quarter, or by 0.04 × 10²¹ V/m² where it is small."]}, "run_times": {"this_property": ["Our DFT code, r²SCAN single point with electric field gradients, 2 runs (24 atoms): 18 s (400 k-points) and 31 s (845 k-points) on 16 vCPUs (AMD EPYC).", "Our DFT code, r²SCAN single point (24 atoms, 400 k-points): 31 s on 16 vCPUs (AMD EPYC).", "Together these used 21 vCPU-minutes."]}}